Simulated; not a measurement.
{"formula": "BaAg2SnS4", "space_group": "I222", "property": "the gap in a hybrid whose exact exchange follows the crystal's screening at every distance", "method": {"name": "a range-separated dielectric-dependent hybrid, starting from the crystal as relaxed in r²SCAN", "program": "dft", "run_in": "DD-RSH-CAM with spin–orbit coupling", "in_general": "DD-RSH-CAM (Chen et al., 2018, Phys. Rev. Materials 2, 073803) has full exact exchange at short range, and at long range a share 1/ε∞, by r²SCAN. Elements beyond Ni bring spin–orbit coupling, except beside some lanthanides. Zero-point motion is omitted. On 37 semiconductors without O or Cu, at measured cells, its mean error was 0.16 eV, and plain HSE06's 0.22. Many oxides' gaps are 0.5 to 1 eV too wide. The DFT code gives the permittivity, the screening and the levels. Our own scripts fit the range, and find the band edges, taking levels between the k-mesh's points from a like hybrid of shorter range."}, "notes": ["The DFT code calculated the crystal as relaxed in r²SCAN, with no atom moved, and made its orbitals self-consistent in the dielectric-dependent hybrid DD-RSH-CAM. Here its share of exact exchange falls from 100% at short range to 16.8% at long range, and the rest is PBE's. The share is half way down when two electrons are 0.38 Å apart."], "values": {"band_gap_by_DD-RSH-CAM_in_eV": 1.93, "excess_of_the_least_direct_gap_over_the_band_gap_by_DD-RSH-CAM_in_eV": 0.64, "electronic_permittivity_by_r²SCAN": 5.96, "inverse_range_of_the_screening_in_Å⁻¹": 1.25}, "structure": {"cell": {"a": 6.862, "b": 7.232, "c": 8.188}, "sites": [["Ag", "4i", 0, 0, 0.3134], ["Ba", "2b", 0.5, 0, 0], ["Sn", "2d", 0, 0.5, 0], ["S", "8k", 0.2031, 0.3088, 0.1701]], "relaxed_in": "r²SCAN", "starting_structure": "a measured one from the Crystallography Open Database"}, "notes_on_the_results": {"notes": ["The share at long range is the inverse of the electronic permittivity, which by perturbation theory in r²SCAN is 5.96, the mean of the principal values 5.38, 6.05 and 6.45.", "The inverse range, μ = 1.25 Å⁻¹, is fitted to the screening, as calculated at 848 wavevectors in the random-phase approximation on r²SCAN's bands.", "Band gap in DD-RSH-CAM, with spin–orbit coupling: 1.93 eV, indirect, from the zone-boundary point k = (0, 0, 1) to Γ. The least direct gap is 2.57 eV, at the zone-boundary point k = (0, 0, 1). Without the coupling the band gap is the same. The change that the coupling makes was found on a coarser k-mesh. Here k is in the reciprocal axes of the conventional cell."]}, "run_times": {"this_calculation": ["r²SCAN DFPT permittivity and Born charges with their ground state (8 atoms, 5×5×5 k-mesh, 5×5×5 k-mesh for the density and further k-points of its own for the field's response): 17 s on 16 vCPUs (AMD EPYC).", "RPA@r²SCAN dielectric matrix at one q-point with its ground state (8 atoms, 4 k-points, 847 empty bands, 150 eV screening cutoff): 10 s on 16 vCPUs (AMD EPYC).", "DD-RSH-CAM single point, 2 runs (8 atoms): 42 s (4×4×4 k-mesh) and 16 min (96 k-points) on 16 vCPUs (AMD EPYC).", "r²SCAN+SOC single point with band energies (8 atoms, 4×4×4 k-mesh, with a search for the band edges over many further k-points): 8 s on 16 vCPUs (AMD EPYC).", "DD-RSH-CAM+SOC single point (8 atoms, 4×4×4 k-mesh): 8.4 min on 16 vCPUs (AMD EPYC).", "Together these used 6.9 vCPU-hours."]}}